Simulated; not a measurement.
{"formula": "InGaBr4", "space_group": "P2/c", "property": "infrared spectrum", "method": {"name": "r²SCAN+rVV10, from the harmonic vibrations at Γ and the Born charges, with the response to a field in r²SCAN", "program": "dft", "known_error": "In our tests of r²SCAN on 200 measured infrared and Raman lines of 41 crystals, half of the frequencies were within 1.6% and nine in ten within 7%, soft ones worst, but no intensity was compared with a measurement."}, "notes": ["By symmetry, the optical modes are 17Ag + 19Bg, seen in Raman spectra alone; and 16Au + 17Bu, seen in infrared spectra alone.", "Only a few kinds of bond are examined in naming a mode's motion, so it may also stretch others.", "The lines are at their harmonic, transverse frequencies. Stability away from Γ wasn't calculated. Intensities are areas, averaged over directions and for a mole of the formula as it's written. A relative one has the largest as 100, and is null where symmetry forbids the line. Brackets give the direction of the field that is absorbed. Only the main shares of the kinetic energy are given.", "The remaining notes are on the crystal's structure and ground state.", "The gap of a halide in r²SCAN+rVV10 is typically 25 to 35% too narrow, by our tests."], "caution": "Some of these results are doubtful; see the notes after them.", "values": {"infrared_active_lines": 33, "strongest_line_cm-1": 259, "its_intensity_km_per_mol": 164, "total_intensity_km_per_mol": 605, "highest_polar_longitudinal_frequency_cm-1": 290, "lines": [{"frequency_cm-1": 3, "symmetry": "Bg", "relative_intensity": null, "raman_active": true, "kinetic_energy": "In 68%, Br 31%"}, {"frequency_cm-1": 11, "symmetry": "Bu (⊥ b)", "relative_intensity": 0, "raman_active": false, "kinetic_energy": "Br 79%"}, {"frequency_cm-1": 17, "symmetry": "Bu (⊥ b)", "relative_intensity": 3, "raman_active": false, "kinetic_energy": "In 73%, Br 25%"}, {"frequency_cm-1": 22, "symmetry": "Ag", "relative_intensity": null, "raman_active": true, "kinetic_energy": "Br 61%, In 32%"}, {"frequency_cm-1": 23, "symmetry": "Bg", "relative_intensity": null, "raman_active": true, "kinetic_energy": "Br 58%, In 30%"}, {"frequency_cm-1": 27, "symmetry": "Bg", "relative_intensity": null, "raman_active": true, "kinetic_energy": "Br 56%, In 39%"}, {"frequency_cm-1": 28, "symmetry": "Au (∥ b)", "relative_intensity": 0, "raman_active": false, "kinetic_energy": "Br 82%", "motion": "shifts GaBr₄ groups"}, {"frequency_cm-1": 33, "symmetry": "Au (∥ b)", "relative_intensity": 0, "raman_active": false, "kinetic_energy": "Br 90%", "motion": "turns GaBr₄ groups"}, {"frequency_cm-1": 36, "symmetry": "Bu (⊥ b)", "relative_intensity": 18, "raman_active": false, "kinetic_energy": "In 58%, Br 37%"}, {"frequency_cm-1": 36, "symmetry": "Ag", "relative_intensity": null, "raman_active": true, "kinetic_energy": "Br 46%, In 45%"}, {"frequency_cm-1": 37, "symmetry": "Bg", "relative_intensity": null, "raman_active": true, "kinetic_energy": "In 48%, Br 48%"}, {"frequency_cm-1": 40, "symmetry": "Ag", "relative_intensity": null, "raman_active": true, "kinetic_energy": "Br 59%, In 32%"}, {"frequency_cm-1": 42, "symmetry": "Bg", "relative_intensity": null, "raman_active": true, "kinetic_energy": "In 51%, Br 41%"}, {"frequency_cm-1": 42, "symmetry": "Bu (⊥ b)", "relative_intensity": 7, "raman_active": false, "kinetic_energy": "In 64%, Br 34%"}, {"frequency_cm-1": 44, "symmetry": "Au (∥ b)", "relative_intensity": 8, "raman_active": false, "kinetic_energy": "Br 66%, In 27%"}, {"frequency_cm-1": 46, "symmetry": "Au (∥ b)", "relative_intensity": 8, "raman_active": false, "kinetic_energy": "In 61%, Br 35%"}, {"frequency_cm-1": 47, "symmetry": "Bg", "relative_intensity": null, "raman_active": true, "kinetic_energy": "Br 67%, In 20%"}, {"frequency_cm-1": 47, "symmetry": "Ag", "relative_intensity": null, "raman_active": true, "kinetic_energy": "Br 62%, In 26%"}, {"frequency_cm-1": 50, "symmetry": "Ag", "relative_intensity": null, "raman_active": true, "kinetic_energy": "Br 80%", "motion": "turns GaBr₄ groups"}, {"frequency_cm-1": 51, "symmetry": "Bu (⊥ b)", "relative_intensity": 12, "raman_active": false, "kinetic_energy": "Br 57%, In 34%"}, {"frequency_cm-1": 52, "symmetry": "Au (∥ b)", "relative_intensity": 4, "raman_active": false, "kinetic_energy": "Br 55%, In 34%"}, {"frequency_cm-1": 52, "symmetry": "Ag", "relative_intensity": null, "raman_active": true, "kinetic_energy": "Br 79%", "motion": "shifts GaBr₄ groups"}, {"frequency_cm-1": 53, "symmetry": "Bg", "relative_intensity": null, "raman_active": true, "kinetic_energy": "Br 81%"}, {"frequency_cm-1": 54, "symmetry": "Bu (⊥ b)", "relative_intensity": 2, "raman_active": false, "kinetic_energy": "Br 70%, In 27%", "motion": "turns GaBr₄ groups"}, {"frequency_cm-1": 56, "symmetry": "Bg", "relative_intensity": null, "raman_active": true, "kinetic_energy": "Br 60%, In 32%"}, {"frequency_cm-1": 58, "symmetry": "Bu (⊥ b)", "relative_intensity": 16, "raman_active": false, "kinetic_energy": "Br 52%, In 46%"}, {"frequency_cm-1": 58, "symmetry": "Ag", "relative_intensity": null, "raman_active": true, "kinetic_energy": "Br 85%", "motion": "turns GaBr₄ groups"}, {"frequency_cm-1": 59, "symmetry": "Au (∥ b)", "relative_intensity": 3, "raman_active": false, "kinetic_energy": "Br 74%, In 19%"}, {"frequency_cm-1": 61, "symmetry": "Bg", "relative_intensity": null, "raman_active": true, "kinetic_energy": "Br 65%, In 32%"}, {"frequency_cm-1": 63, "symmetry": "Bu (⊥ b)", "relative_intensity": 0, "raman_active": false, "kinetic_energy": "Br 83%, In 16%", "motion": "turns GaBr₄ groups"}, {"frequency_cm-1": 63, "symmetry": "Au (∥ b)", "relative_intensity": 5, "raman_active": false, "kinetic_energy": "Br 87%", "motion": "turns GaBr₄ groups"}, {"frequency_cm-1": 68, "symmetry": "Bg", "relative_intensity": null, "raman_active": true, "kinetic_energy": "In 52%, Br 43%"}, {"frequency_cm-1": 69, "symmetry": "Ag", "relative_intensity": null, "raman_active": true, "kinetic_energy": "Br 68%, In 26%"}, {"frequency_cm-1": 73, "symmetry": "Bu (⊥ b)", "relative_intensity": 2, "raman_active": false, "kinetic_energy": "Br 89%", "motion": "bends GaBr₄ groups"}, {"frequency_cm-1": 74, "symmetry": "Au (∥ b)", "relative_intensity": 2, "raman_active": false, "kinetic_energy": "Br 94%", "motion": "bends GaBr₄ groups"}, {"frequency_cm-1": 79, "symmetry": "Bg", "relative_intensity": null, "raman_active": true, "kinetic_energy": "Br 94%", "motion": "bends GaBr₄ groups"}, {"frequency_cm-1": 82, "symmetry": "Bu (⊥ b)", "relative_intensity": 0, "raman_active": false, "kinetic_energy": "Br 96%", "motion": "bends GaBr₄ groups"}, {"frequency_cm-1": 83, "symmetry": "Ag", "relative_intensity": null, "raman_active": true, "kinetic_energy": "Br 93%", "motion": "bends GaBr₄ groups"}, {"frequency_cm-1": 83, "symmetry": "Ag", "relative_intensity": null, "raman_active": true, "kinetic_energy": "Br 92%", "motion": "bends GaBr₄ groups"}, {"frequency_cm-1": 84, "symmetry": "Bg", "relative_intensity": null, "raman_active": true, "kinetic_energy": "Br 91%", "motion": "bends GaBr₄ groups"}, {"frequency_cm-1": 94, "symmetry": "Au (∥ b)", "relative_intensity": 3, "raman_active": false, "kinetic_energy": "Br 90%", "motion": "bends GaBr₄ groups"}, {"frequency_cm-1": 95, "symmetry": "Bu (⊥ b)", "relative_intensity": 8, "raman_active": false, "kinetic_energy": "Br 76%, Ga 23%", "motion": "bends GaBr₄ groups"}, {"frequency_cm-1": 100, "symmetry": "Ag", "relative_intensity": null, "raman_active": true, "kinetic_energy": "Br 87%", "motion": "bends GaBr₄ groups"}, {"frequency_cm-1": 101, "symmetry": "Bu (⊥ b)", "relative_intensity": 0, "raman_active": false, "kinetic_energy": "Br 79%, Ga 18%", "motion": "bends GaBr₄ groups"}, {"frequency_cm-1": 102, "symmetry": "Au (∥ b)", "relative_intensity": 0, "raman_active": false, "kinetic_energy": "Br 83%, Ga 15%", "motion": "bends GaBr₄ groups"}, {"frequency_cm-1": 103, "symmetry": "Bg", "relative_intensity": null, "raman_active": true, "kinetic_energy": "Br 85%", "motion": "bends GaBr₄ groups"}, {"frequency_cm-1": 103, "symmetry": "Au (∥ b)", "relative_intensity": 1, "raman_active": false, "kinetic_energy": "Br 83%", "motion": "bends GaBr₄ groups"}, {"frequency_cm-1": 103, "symmetry": "Bg", "relative_intensity": null, "raman_active": true, "kinetic_energy": "Br 80%, Ga 16%", "motion": "bends GaBr₄ groups"}, {"frequency_cm-1": 106, "symmetry": "Bg", "relative_intensity": null, "raman_active": true, "kinetic_energy": "Br 81%, Ga 15%", "motion": "bends GaBr₄ groups"}, {"frequency_cm-1": 106, "symmetry": "Ag", "relative_intensity": null, "raman_active": true, "kinetic_energy": "Br 83%, Ga 16%", "motion": "bends GaBr₄ groups"}, {"frequency_cm-1": 106, "symmetry": "Bu (⊥ b)", "relative_intensity": 15, "raman_active": false, "kinetic_energy": "Br 79%, Ga 18%", "motion": "bends GaBr₄ groups"}, {"frequency_cm-1": 109, "symmetry": "Au (∥ b)", "relative_intensity": 10, "raman_active": false, "kinetic_energy": "Br 78%, Ga 16%", "motion": "bends GaBr₄ groups"}, {"frequency_cm-1": 113, "symmetry": "Ag", "relative_intensity": null, "raman_active": true, "kinetic_energy": "Br 87%", "motion": "bends GaBr₄ groups"}, {"frequency_cm-1": 204, "symmetry": "Bg", "relative_intensity": null, "raman_active": true, "kinetic_energy": "Br 100%", "motion": "stretches Ga–Br symmetrically"}, {"frequency_cm-1": 204, "symmetry": "Au (∥ b)", "relative_intensity": 0, "raman_active": false, "kinetic_energy": "Br 100%", "motion": "stretches Ga–Br symmetrically"}, {"frequency_cm-1": 206, "symmetry": "Ag", "relative_intensity": null, "raman_active": true, "kinetic_energy": "Br 100%", "motion": "stretches Ga–Br symmetrically"}, {"frequency_cm-1": 206, "symmetry": "Bu (⊥ b)", "relative_intensity": 0, "raman_active": false, "kinetic_energy": "Br 100%", "motion": "stretches Ga–Br symmetrically"}, {"frequency_cm-1": 259, "symmetry": "Bu (⊥ b)", "relative_intensity": 100, "raman_active": false, "kinetic_energy": "Ga 61%, Br 39%", "motion": "stretches Ga–Br antisymmetrically"}, {"frequency_cm-1": 259, "symmetry": "Bg", "relative_intensity": null, "raman_active": true, "kinetic_energy": "Ga 58%, Br 42%", "motion": "stretches Ga–Br antisymmetrically"}, {"frequency_cm-1": 260, "symmetry": "Ag", "relative_intensity": null, "raman_active": true, "kinetic_energy": "Ga 60%, Br 40%", "motion": "stretches Ga–Br antisymmetrically"}, {"frequency_cm-1": 266, "symmetry": "Au (∥ b)", "relative_intensity": 44, "raman_active": false, "kinetic_energy": "Ga 59%, Br 41%", "motion": "stretches Ga–Br antisymmetrically"}, {"frequency_cm-1": 267, "symmetry": "Bu (⊥ b)", "relative_intensity": 13, "raman_active": false, "kinetic_energy": "Ga 59%, Br 41%", "motion": "stretches Ga–Br antisymmetrically"}, {"frequency_cm-1": 269, "symmetry": "Ag", "relative_intensity": null, "raman_active": true, "kinetic_energy": "Ga 59%, Br 41%", "motion": "stretches Ga–Br antisymmetrically"}, {"frequency_cm-1": 270, "symmetry": "Bg", "relative_intensity": null, "raman_active": true, "kinetic_energy": "Ga 60%, Br 40%", "motion": "stretches Ga–Br antisymmetrically"}, {"frequency_cm-1": 277, "symmetry": "Au (∥ b)", "relative_intensity": 27, "raman_active": false, "kinetic_energy": "Ga 60%, Br 39%", "motion": "stretches Ga–Br antisymmetrically"}, {"frequency_cm-1": 278, "symmetry": "Bu (⊥ b)", "relative_intensity": 55, "raman_active": false, "kinetic_energy": "Ga 60%, Br 39%", "motion": "stretches Ga–Br antisymmetrically"}, {"frequency_cm-1": 279, "symmetry": "Ag", "relative_intensity": null, "raman_active": true, "kinetic_energy": "Ga 62%, Br 38%", "motion": "stretches Ga–Br antisymmetrically"}, {"frequency_cm-1": 281, "symmetry": "Bg", "relative_intensity": null, "raman_active": true, "kinetic_energy": "Ga 61%, Br 38%", "motion": "stretches Ga–Br antisymmetrically"}, {"frequency_cm-1": 281, "symmetry": "Au (∥ b)", "relative_intensity": 0, "raman_active": false, "kinetic_energy": "Ga 61%, Br 39%", "motion": "stretches Ga–Br antisymmetrically"}]}, "structure": {"cell": {"a": 8.679, "b": 7.332, "c": 13.027, "beta": 106.3}, "sites": [["In", "2e", 0, 0.0888, 0.25], ["In", "2f", 0.5, 0.6211, 0.25], ["Ga", "4g", 0.2843, 0.2127, 0.047], ["Br", "4g", 0.1531, 0.4267, 0.1264], ["Br", "4g", 0.1993, 0.2622, 0.8612], ["Br", "4g", 0.21, 0.0798, 0.5858], ["Br", "4g", 0.4394, 0.2598, 0.3921]], "relaxed_in": "r²SCAN+rVV10", "starting_structure": "a calculated one from the Materials Project"}, "ground_state": {"method": "r²SCAN+rVV10", "program": "dft", "energy_above_hull_meV_per_atom": 0, "magnetic_order": "none"}, "notes_on_the_results": {"notes": ["The Born charges, as means over directions and each element's atoms, are 2.03 for In, 2.54 for Ga and −1.14 for Br. A line's dipole needn't follow from the mean Born charges, since their principal values run from 1.55 to 2.40 for In and from −1.95 to −0.48 for Br.", "The polar mode at 11 cm⁻¹ is so soft that a small error in the forces would move it far.", "The lowest vibration at Γ, at 3 cm⁻¹, is too near zero to tell whether the crystal would distort."]}, "run_times": {"this_property": ["r²SCAN+rVV10 finite-difference Γ-point phonons with their ground state (24 atoms, 12 k-points): 3.7 min on 16 vCPUs (AMD EPYC).", "r²SCAN DFPT permittivity and Born charges with their ground state (24 atoms, 12 k-points, further k-points of its own for the field's response): 4 s on one H100 GPU.", "Together these used 59 vCPU-minutes and 4 s of an H100."]}}